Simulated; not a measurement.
{"formula": "CrF3", "space_group": "R-3c", "property": "relaxed structure and ground state", "method": {"name": "B3LYP", "program": "dft", "in_general": "The crystal is relaxed with density functional theory in a plane-wave PAW code, using B3LYP, a hybrid functional that was fitted to molecules, with a fifth of exact exchange, with spin. DFT starts from a learned potential's guess (PET-MAD or PET-OMat) where that lies near the starting structure, and from the starting structure too where the guess goes far. A few collinear magnetic orders are tried wherever a moment survives, and the relaxation keeps the starting symmetry unless such an order lowers it. All this is at 0 K, for perfectly ordered crystals, without zero-point energy, spin–orbit coupling, a Hubbard U or long-range dispersion forces. Here r²SCAN relaxes each crystal first and searches its magnetic orders. B3LYP then relaxes it again on a coarser k-mesh, and its energy is corrected to the usual mesh by the change that r²SCAN shows between the two. In HSE06, where we tested it, that leaves an error of about 2 meV per atom in an insulator, and up to 20 in a metal. Where both functionals give a crystal no moments and a gap of over 0.15 eV, and r²SCAN shows that the coarser mesh displaces its structure, that is corrected in the same way."}, "values": {"volume_Å3_per_atom": 12.91, "density_g_per_cm3": 3.51, "formation_energy_eV_per_atom": -3.182, "band_gap_eV": 5.16, "least_direct_gap_eV": 5.16, "magnetic_order": "antiferromagnetic", "net_spin_moment_μB_per_formula_unit": 0.0, "largest_atomic_spin_moment_μB": 2.41}, "structure": {"cell": {"a": 5.196, "c": 13.253}, "sites": [["Cr", "6b", 0, 0, 0], ["F", "18e", 0.413, 0, 0.25]], "relaxed_in": "B3LYP", "starting_structure": "a measured one from the Crystallography Open Database", "before_relaxation": {"space_group": "R-3c", "cell": {"a": 4.986, "c": 13.214}, "sites": [["Cr", "6b", 0, 0, 0], ["F", "18e", 0.3847, 0, 0.25]]}}, "measured": ["Measured at an unlisted temperature: a = 4.986 Å and c = 13.214 Å (Acta Crystallographica B, 2004; COD 2102652). The relaxed volume is 8.9% larger. In the measured cell, the relaxed fractional coordinates put every atom within 0.15 Å of its measured place."], "notes_on_the_results": {"notes": ["Relaxed CrF₃: space group R-3c, 8 atoms in the primitive cell, 12.91 Å³ per atom, 3.51 g/cm³", "Neighbours: Cr has 6 F at 1.92 Å [CrF₆ octahedron]. F has 2 Cr at 1.92 Å (153° apart). The shortest Cr–Cr distance is 3.73 Å.", "Formation energy: −3.182 eV per atom, from antiferromagnetic bcc Cr (space group Im-3m) and F₂ molecules.", "Magnetism: antiferromagnetic, with no net moment. Spins are opposed in all of the Cr–Cr pairs at 3.73 Å and in none at 5.20 Å. The spins form alternating (001) layers, 2.2 Å apart. The pairs that F bridges at over 140° are Cr–F–Cr at 3.73 Å (153°), all opposed. The moments within atomic spheres, whose radii are about 0.4 of each atom's shortest bond and so grow with it, are Cr ±2.41 μB. r²SCAN searched the magnetic orders from seven collinear starts, and its best with opposed spins was then relaxed in B3LYP, as were parallel spins. In B3LYP it lies 26 meV per Cr below them. In r²SCAN itself, the best order with opposed spins lies 12.6 meV per Cr below parallel spins.", "r²SCAN had relaxed the crystal to 11.70 Å³ per atom.", "Band gap (B3LYP): 5.16 eV, direct, at the zone-boundary point k = (0, 0.5, 1). The conduction bands are as low at Γ, to within 0.01 eV. On this structure r²SCAN's gap is 2.85 eV, and direct. Here k is in the reciprocal axes of the conventional cell."]}, "run_times": {"this_calculation": ["The learned potential PET-OMat, first guess at the structure, which DFT may not use (8 atoms): 12 s on 4 vCPUs (Intel Xeon).", "r²SCAN single point, 14 runs: from 3 s (8 atoms, 50 k-points, spin-polarised) to 13 s (8 atoms, 432 k-points, spin-polarised) on 4 vCPUs, summing to 96 s.", "r²SCAN relaxation, 2 runs (8 atoms, spin-polarised, 7 steps): 5 s (100 k-points) and 7 s (108 k-points) on 4 vCPUs (AMD EPYC).", "B3LYP single point, 3 runs (8 atoms, spin-polarised): from 6 s to 19 s (both of those: 50 k-points) on 16 vCPUs, summing to 31 s.", "PBEsol+U single point, 2 runs (8 atoms, 3×3×3 k-mesh, spin-polarised): 2 s each on 4 vCPUs (AMD EPYC).", "B3LYP single point, 2 runs (8 atoms, 50 k-points, spin-polarised): 12 to 16 s each on 16 vCPUs.", "B3LYP relaxation, 2 runs (8 atoms, 50 k-points, spin-polarised): 26 s (8 steps) and 27 s (7 steps) on 16 vCPUs (AMD EPYC).", "r²SCAN single point with band energies (8 atoms, 7×7×7 k-mesh, bands at 91 k-points, spin-polarised): 4 s on 16 vCPUs (AMD EPYC).", "r²SCAN single point with band energies (8 atoms, 7×7×7 k-mesh, bands at 10 k-points, spin-polarised): 7 s on 4 vCPUs (AMD EPYC).", "Together these used 40 vCPU-minutes."]}}